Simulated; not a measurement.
{"formula": "BiCu2O2(PO4)", "space_group": "Pnma", "property": "a calculation that gave no result", "of": {"calculation": "magnetocrystalline anisotropy", "settings": {"functional": "r2SCAN", "self-consistent": false}}, "method": {"name": "magnetocrystalline anisotropy, for the crystal as relaxed in r²SCAN+U (U = 3 eV on Cu)", "program": "dft"}, "notes": ["The remaining notes are on the crystal's structure and ground state.", "In our tests on ten oxides and oxychlorides of divalent Cu, the gap in r²SCAN with a U missed measured ones by 0.4 eV on average, and was from 1.0 too narrow to 0.4 too wide.", "r²SCAN+U can choose the wrong magnetic order, or give one to a crystal that really has none.", "Where Cu is beyond divalent, the gap and the moments can be false: r²SCAN with a U gave both to LaCuO₃, whose films are paramagnetic metals (Wang et al., arXiv:2504.07369, 2025)."], "caution": "The crystal's structure or ground state is in some doubt; see the notes after the results.", "structure": {"cell": {"a": 11.819, "b": 5.17, "c": 7.818}, "sites": [["Bi", "4c", 0.1089, 0.25, 0.0247], ["Cu", "4c", 0.4116, 0.25, 0.1851], ["Cu", "4c", 0.4307, 0.25, 0.8175], ["P", "4c", 0.1977, 0.25, 0.4622], ["O", "4c", 0.2333, 0.25, 0.2739], ["O", "4c", 0.3002, 0.25, 0.579], ["O", "8d", 0.0059, 0.5039, 0.8235], ["O", "8d", 0.1239, 0.0031, 0.4933]], "relaxed_in": "r²SCAN+U (U = 3 eV on Cu)", "starting_structure": "a measured one from the Crystallography Open Database"}, "ground_state": {"method": "r²SCAN+U", "program": "dft", "energy_above_hull_meV_per_atom": 12, "magnetic_order": "antiferromagnetic"}, "notes_on_the_results": {"notes": ["The anisotropy is not settled, since second variation couldn't be solved, and self-consistent runs alone aren't made for an order of so low a symmetry. The finest k-mesh has 12 points, with a smearing of 0.05 eV.", "The remaining notes are on the crystal's structure and ground state.", "In its magnetic order, a distortion shifts atoms by up to 0.01 Å, which is averaged out in the structure that is given."]}, "run_times": {"this_calculation": ["r²SCAN single point with force-theorem magnetic anisotropy, stopped by an error (80 atoms, 12 k-points, spin-polarised): 5.0 min on 16 vCPUs (AMD EPYC).", "r²SCAN single point (80 atoms, 12 k-points, spin-polarised): 71 s on 16 vCPUs (AMD EPYC).", "pymatgen, Ewald sums of magnetic dipoles: 1 s on 4 vCPUs (AMD EPYC).", "Together these used 1.7 vCPU-hours."]}}